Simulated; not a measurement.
{"formula": "Zr4ZnGaN2", "space_group": "P-6m2", "property": "Bader charges", "method": {"name": "r²SCAN, with Bader's analysis of the density", "program": "our DFT code", "known_error": "In our tests on over 100 crystals, our DFT code's and VASP's mean charges of an element differed by 0.01 e in the median, and by about 0.3 e at most, in perchlorates, where our DFT code's match a calculation with all the electrons."}, "notes": ["A Bader charge is not an oxidation state: in a salt it's usually smaller, and in an alloy it also counts how the atoms share the space.", "Our own script averages the atoms' charges, and gives any maximum of the density on a bond between two like atoms of a non-metal or metalloid to those atoms.", "Electrons between the atoms, as in an electride, count as an atom's unless the density has a maximum there."], "structure": {"cell": {"a": 3.276, "c": 13.931}, "sites": [["Zr", "2g", 0, 0, 0.3399], ["Zr", "2h", "1/3", "2/3", 0.1605], ["Zn", "1a", 0, 0, 0], ["Ga", "1d", "1/3", "2/3", 0.5], ["N", "2i", "2/3", "1/3", 0.249]], "relaxed_in": "r²SCAN", "starting_structure": "a calculated one from the Open Quantum Materials Database"}, "values": {"mean_charges_e": {"Zr": 1.56, "Zn": -1.15, "Ga": -1.13, "N": -1.97}, "mean_basin_volumes_Å3": {"Zr": 14.3, "Zn": 23.4, "Ga": 23.8, "N": 12.4}}, "ground_state": {"method": "r²SCAN", "program": "our DFT code", "energy_above_hull_meV_per_atom": 96, "magnetic_order": "none"}, "run_times": {"this_property": ["Our DFT code, r²SCAN single point with Bader charges (8 atoms, 900 k-points): 19 s on 4 vCPUs (AMD EPYC)."]}}